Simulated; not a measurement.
{"title": "Ta dissolved in hexagonal MoC", "series": ["Guests in hexagonal MoC, between the sites", "Guests in hexagonal MoC, on the Mo site", "Ta in conducting carbides, between the sites", "Ta in conducting carbides, on a metal's site"], "method": "Plane-wave PAW DFT in our DFT code, in a neutral periodic cell of the ideal crystal, of fixed size, at 0 K, with no zero-point energy or spin–orbit coupling. The learned potentials PET-MAD-S 1.6 and PET-OMat-S 1.0 proposed starting structures, and give none of the values. r²SCAN relaxed them with quicker settings: a 2×2×2 k-mesh, a smearing of 0.2 eV, coarser grids, larger cores for a host's late metals, and plane waves that fade out around 390 eV. r²SCAN's energies are single points at those structures, on a 6×6×6 mesh (interpolated from a coarser one) with that cutoff at 450 eV and a search for lower electronic and magnetic states, and are extrapolated from a smearing of 0.1 eV to none. PBEsol, RPBE and optB86b-vdW gave single points on the coarse mesh, with spin only where r²SCAN has moments and with those structures stretched to each one's own lattice, and take r²SCAN's correction for the mesh. Tantalum has 13 valence electrons.", "definitions": "A solution energy is that of putting one guest atom in the crystal, and is positive where that costs energy. The guest comes from body-centred cubic Ta. A removed host atom goes to a reservoir at either of two limits. Each is where the host meets that pure element (body-centred cubic Mo; diamond) or, if that comes first, where the other element's vacancies cost nothing. Each method has its own limits, which are named as in r²SCAN. These are outer bounds, which ignore antisites, the host's other compounds and any that the guest would form. A relaxation volume is by how much the defect would swell the crystal at a fixed shape (which the bulk modulus also assumes), from the cell's pressure. The strain energy is roughly what that swelling would take off the solution energy, and hasn't been taken off. A route's highest saddle includes the making of any vacancy, and so is its activation energy in equilibrium, along its easiest direction. Routes and sites that aren't listed aren't compared, and may be lower.", "known_errors": "These solution energies haven't been checked against measurements. Interstitials' barriers in compounds haven't been checked against measurements. In compounds, activation energies were on average 51% off the measured ones, and 9 of 10 were too high. That misses our mark for the values. In tests, a final mesh 1.6 times as dense moved 9 solution energies by 0.03 eV on average (0.9% of their size, and 0.06 eV at most). Cells of twice the size moved 15 solution energies by 0.05 eV on average (1.4% of their size, and 0.19 eV at most). VASP in our DFT code's place moved 9 solution energies by 0.01 eV on average (0.3% of their size, and 0.03 eV at most).", "doubts": ["Some of these results are doubtful; see the notes after them."], "host": {"name": "hexagonal MoC", "structure": "WC type", "space_group": "P-6m2 (187)", "r²SCAN lattice constants, Å": [2.912, 2.912, 2.817], "r²SCAN bulk modulus, GPa": 365, "supercell": "128 sites, at least 11.27 Å from their images", "formation energy, eV per atom": {"r²SCAN": -0.21, "PBEsol": -0.23, "RPBE": -0.18, "optB86b-vdW": -0.23}, "r²SCAN mean Bader charges, e": {"Mo": 1.34, "C": -1.34}, "r²SCAN chemical potentials, in eV from the pure elements'": {"Mo-rich": {"Mo": 0.0, "C": -0.43}, "C-rich": {"Mo": -0.43, "C": 0.0}}}, "sites": {"on the Mo site": {"solution energy, eV": {"against pure Mo": {"r²SCAN": -0.27, "PBEsol": -0.13, "RPBE": -0.18, "optB86b-vdW": -0.19}, "Mo-rich": {"r²SCAN": -0.27, "PBEsol": -0.13, "RPBE": -0.18, "optB86b-vdW": -0.19}, "C-rich": {"r²SCAN": -0.7, "PBEsol": -0.58, "RPBE": -0.55, "optB86b-vdW": -0.64}}, "agreement": "r²SCAN, PBEsol, RPBE and optB86b-vdW put its value against pure Mo from -0.27 to -0.13 eV, a spread of 52% of r²SCAN's value.", "in r²SCAN": {"guest's nearest atoms' distances, Å": {"C": [2.22, 2.22, 2.22, 2.22, 2.23, 2.23], "Mo": [2.82, 2.82]}, "guest's Bader charge, e": 1.82, "guest's Bader volume, Å³": 10.7, "guest's moment, μB": 0.0, "relaxation volume, Å³": 2.1, "those distances in the perfect crystal, Å": {"C": [2.19, 2.19, 2.19, 2.19, 2.19, 2.19], "Mo": [2.82, 2.82]}, "guest's distance from the site, Å": 0.0, "largest move of a host atom, Å": 0.03, "strain energy of the fixed cell, eV": 0.0, "atoms around the guest (x y z from it, Å)": "C -1.47 -0.85 -1.44; C -1.47 -0.85 1.44; C 1.47 -0.85 -1.44; C 1.47 -0.85 1.44; C 0.00 1.70 -1.44; C 0.00 1.70 1.44; Mo 0.00 0.00 -2.82; Mo 0.00 0.00 2.82; Mo 2.92 0.00 0.00; Mo -2.92 0.00 0.00; Mo 1.46 -2.53 0.00; Mo -1.46 -2.53 0.00; Mo 1.46 2.53 0.00; Mo -1.46 2.53 0.00"}}, "added, as an interstitial": {"solution energy, eV": {"r²SCAN": 8.38, "PBEsol": 8.29, "RPBE": 8.13, "optB86b-vdW": 8.24}, "agreement": "r²SCAN, PBEsol, RPBE and optB86b-vdW put it from 8.13 to 8.38 eV, a spread of 3% of r²SCAN's value.", "in r²SCAN": {"form": "The guest is on a site of Mo, 0.02 Å from its centre. Empty or shared site: C (3.7 Å from the guest). An atom of Mo (2.9 Å from the guest) lies off the sites, 2.23 Å from an atom of C. An atom of C (4.6 Å from the guest) lies off the sites, 1.59 Å from an atom of C.", "guest's nearest atoms' distances, Å": {"C": [2.2, 2.21, 2.24, 2.24, 2.25, 2.26], "Mo": [2.82, 2.85]}, "guest's Bader charge, e": 1.81, "guest's Bader volume, Å³": 10.7, "guest's moment, μB": 0.0, "relaxation volume, Å³": 20.9, "atoms around the guest (x y z from it, Å)": "C 1.45 -0.83 -1.42; C 1.44 -0.83 1.45; C -1.47 -0.88 -1.45; C 0.03 1.71 -1.45; C -1.49 -0.88 1.45; C 0.03 1.73 1.45; Mo -0.01 0.01 -2.82; Mo 0.00 0.01 2.85; Mo -2.15 1.25 1.42; Mo 1.44 -2.51 0.01; Mo 2.91 0.02 0.01; Mo -1.46 -2.55 0.01; Mo 1.48 2.55 0.01; Mo -1.29 2.72 -0.18; Mo -3.03 -0.21 -0.13", "strain energy of the fixed cell, eV": 0.38}}}, "compared": {"Mo-rich": {"lowest of these sites": {"r²SCAN": "Mo site", "PBEsol": "Mo site", "RPBE": "Mo site", "optB86b-vdW": "Mo site"}, "each route's highest saddle over the guest on its lowest site, eV": {"as an interstitial": {"r²SCAN": 12.65, "PBEsol": 12.76, "RPBE": 12.27, "optB86b-vdW": 12.5}, "by Mo vacancies": {"r²SCAN": 8.81, "PBEsol": 9.27, "RPBE": 8.34, "optB86b-vdW": 8.99}}, "lowest of these routes": {"r²SCAN": "by Mo vacancies", "PBEsol": "by Mo vacancies", "RPBE": "by Mo vacancies", "optB86b-vdW": "by Mo vacancies"}}, "C-rich": {"lowest of these sites": {"r²SCAN": "Mo site", "PBEsol": "Mo site", "RPBE": "Mo site", "optB86b-vdW": "Mo site"}, "each route's highest saddle over the guest on its lowest site, eV": {"as an interstitial": {"r²SCAN": 13.08, "PBEsol": 13.21, "RPBE": 12.64, "optB86b-vdW": 12.95}, "by Mo vacancies": {"r²SCAN": 8.38, "PBEsol": 8.82, "RPBE": 7.98, "optB86b-vdW": 8.54}}, "lowest of these routes": {"r²SCAN": "by Mo vacancies", "PBEsol": "by Mo vacancies", "RPBE": "by Mo vacancies", "optB86b-vdW": "by Mo vacancies"}}}, "notes_on_the_results": {"doubts": ["The route as an interstitial has doubts, which its own record lists."]}, "run_times": ["r²SCAN relaxation of the perfect supercell, in our DFT code (128 atoms): 54 s on 16 vCPUs (AMD EPYC).", "r²SCAN single points at the full cutoff, on the fine mesh with a search for lower electronic states, and on the coarse mesh, in our DFT code (128 atoms): 450 s on 16 vCPUs (AMD EPYC).", "single points in PBEsol, RPBE, optB86b-vdW, in our DFT code (128 atoms): 96 s on 8 vCPUs (AMD EPYC).", "relaxations of a reference crystal or molecule in each functional, in our DFT code, 8 runs (1 to 8 atoms): 5 to 15 s each on 8 vCPUs (AMD EPYC).", "a search for single sites' forms with the learned potential PET-OMat-S 1.0, which only proposes structures (128 atoms): 38 s on 4 vCPUs (Intel Xeon).", "r²SCAN relaxations of one site, in our DFT code (128 atoms): 229 s on 8 vCPUs (AMD EPYC 9755).", "r²SCAN single points at the full cutoff, on the fine mesh with a search for lower electronic states, and on the coarse mesh, in our DFT code, 7 runs (128 to 129 atoms): 34 to 40 s each on one H100.", "single points in PBEsol, RPBE, optB86b-vdW, in our DFT code, 2 runs (128 to 129 atoms): 11 to 31 s each on one H100.", "a search for forms and paths with the learned potential PET-OMat-S 1.0, which only proposes structures, 2 runs (129 atoms): 3,569 to 4,707 s each on 8 vCPUs (AMD EPYC).", "a stretch of the search for the lowest path, which is many r²SCAN relaxations and elastic bands, in our DFT code, 3 runs (129 atoms): 469 to 2,739 s each on one H100.", "a search for forms and paths with the learned potential PET-MAD-S 1.6, which only proposes structures (129 atoms): 7,745 s on 8 vCPUs (AMD EPYC)."]}